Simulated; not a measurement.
{"formula": "CaLaMgZn", "space_group": "P4mm", "property": "surface energy and work function", "of": {"face": "(0 0 1)", "terminations": ["Ca, with Zn at 1.76 Å beneath it as cut", "Mg, with La at 2.39 Å beneath it as cut"]}, "method": {"name": "r²SCAN on a slab", "program": "dft", "known_error": "In our r²SCAN tests on four faces of Fe and Ni, work functions were 0.25 to 1.0 eV too low, and Fe's mean surface energy matched measurement; other magnets' are untested."}, "notes": ["The slab was started in the crystal's magnetic order, and no other was tried at the face.", "The surface stress is rough: in our test on one face of a metal, it went from 0.8 to 1.9 N/m with the mesh and the thickness.", "The cut breaks 29.1 Ca–Mg (3.46 Å) bonds per nm², for the two new faces together.", "The slab's two sides differ, so its energy and stress are their means, and any pair of numbers is in the order of the terminations.", "The slab is bare and stoichiometric. A learned potential (PET-OMat) chose its cut and starting positions, from which r²SCAN relaxed it, with its middle held. A reconstruction may have been missed, and no other thickness was tried."], "caution": "The crystal's structure or ground state is in some doubt; see the notes after the results.", "structure": {"cell": {"a": 3.708, "c": 8.287}, "sites": [["Ca", "1a", 0, 0, 0], ["La", "1a", 0, 0, 0.4396], ["Mg", "1b", 0.5, 0.5, 0.7277], ["Zn", "1b", 0.5, 0.5, 0.2125]], "relaxed_in": "r²SCAN", "starting_structure": "a calculated one from the Alexandria database", "slab": {"atoms": 8, "thickness_A": 16.6, "surface_cell": {"a": 3.71, "b": 3.71, "gamma": 90.0}}}, "values": {"mean_surface_energy_J_per_m2": 0.64, "work_function_eV": [3.03, 3.24], "mean_tensile_surface_stress_averaged_over_directions_N_per_m": 0.7, "outer_atoms_move_out_from_slab_middle_A": [{"Ca": -0.05}, {"Mg": -0.04}]}, "ground_state": {"method": "r²SCAN", "program": "dft", "energy_above_hull_meV_per_atom": 35, "magnetic_order": "ferromagnetic", "kind_of_order_is_decided_in_this_method": false}, "notes_on_the_results": {"notes": ["The remaining notes are on the crystal's structure and ground state.", "The magnetic order is undecided, since a rougher run with opposed spins, which are slight within the atomic spheres, ended near or below parallel spins and wasn't followed up. DFT often gives a metal weak moments that the real one lacks, so this one's may not be real."]}, "run_times": {"this_property": ["The learned potential PET-OMat, first guess at the structure, which DFT may not use (4 atoms): 11 s on 4 vCPUs (AMD EPYC).", "The learned potential PET-OMat, screening and relaxations of candidate slabs, 3 runs (at most 96 atoms): from 28 s (1 face) to 2.3 min (14 faces) on 16 vCPUs (AMD EPYC), summing to 3.2 min.", "r²SCAN relaxation in a fixed cell, 5 runs (spin-polarised, cell with vacuum): from 36 s (8 atoms, 100 k-points, 4 steps) to 4.6 min (16 atoms, 40 k-points, 6 steps) on 16 vCPUs (Intel Xeon), summing to 18 min.", "r²SCAN single point, 4 runs (spin-polarised): from 84 s to 4.0 min (both of those: 4 atoms, 1,800 k-points) on 4 vCPUs (Intel Xeon), summing to 10 min.", "r²SCAN single point, 5 runs (spin-polarised): from 1.9 min (8 atoms, 1,080 k-points) to 7.8 min (24 atoms, 60 k-points, cell with vacuum) on 16 vCPUs, summing to 22 min.", "Together these used 12 vCPU-hours.", "These runs were for 5 cuts of its faces together."]}}